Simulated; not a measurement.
{"formula": "Rb3NaCa2F9", "space_group": "P-3m1", "property": "Bader charges", "method": {"name": "r²SCAN, with Bader's analysis of the density", "program": "our DFT code", "known_error": "In our tests on over 100 crystals, our DFT code's and VASP's mean charges of an element differed by 0.01 e in the median, and by about 0.3 e at most, in perchlorates, where our DFT code's match a calculation with all the electrons."}, "notes": ["Sites are numbered by element in the order of the structure's list, and are given only where an element's atoms differ by 0.05 e or more.", "A Bader charge is not an oxidation state: in a salt it's usually smaller, and in an alloy it also counts how the atoms share the space.", "Our own script averages the atoms' charges, and gives any maximum of the density on a bond between two like atoms of a non-metal or metalloid to those atoms.", "Electrons between the atoms, as in an electride, count as an atom's unless the density has a maximum there.", "The remaining notes are on the crystal's structure and ground state.", "r²SCAN can give a metal moments that are too large, or that the real one lacks, and can choose the wrong order."], "caution": "The crystal's structure or ground state is in some doubt; see the notes after the results.", "values": {"mean_charges_e": {"Rb": 0.91, "Na": 0.9, "Ca": 1.65, "F": -0.77}, "charges_of_unlike_sites_e": {"F1": -0.83, "F2": -0.74}, "mean_basin_volumes_Å3": {"Rb": 26.4, "Na": 7.5, "Ca": 11.1, "F": 17.1}}, "structure": {"cell": {"a": 6.251, "c": 7.758}, "sites": [["Rb", "1a", 0, 0, 0], ["Rb", "2d", "1/3", "2/3", 0.3471], ["Na", "1b", 0, 0, 0.5], ["Ca", "2d", "1/3", "2/3", 0.8359], ["F", "3e", 0.5, 0, 0], ["F", "6i", 0.1681, 0.8319, 0.6666]], "relaxed_in": "r²SCAN", "starting_structure": "a calculated one from the Alexandria database"}, "ground_state": {"method": "r²SCAN", "program": "our DFT code", "energy_above_hull_meV_per_atom": 59, "magnetic_order": "ferromagnetic", "kind_of_order_is_decided_in_this_method": false}, "notes_on_the_results": {"notes": ["The remaining notes are on the crystal's structure and ground state.", "The magnetic order is undecided, since the lowest states are too close to rank with confidence.", "The ground state's Fermi level lies less than 0.1 eV below a gap of about 7.5 eV, with 1 hole between them for every 15 atoms. The crystal's carriers and moments are those of holes in its anions' p bands. A functional without exact exchange spreads such holes too far, and so can a hybrid on the same symmetric structure. A real crystal would probably trap them, on single anions or in bonds between two, and not be a magnetic metal."]}, "run_times": {"this_property": ["Our DFT code, r²SCAN single point with Bader charges (15 atoms, 486 k-points, spin-polarised): 19 s on 16 vCPUs (AMD EPYC)."]}}